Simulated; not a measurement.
{"formula": "NiPt", "space_group": "P4/mmm", "property": "dilute substitutional solute", "of": {"solute": "Mn"}, "method": {"name": "r²SCAN supercell, relaxed in a fixed cell and corrected for its strain", "program": "dft", "known_error": "In pure non-magnetic metals, plain r²SCAN missed 22 measured heats of solution by 0.13 eV on average and up to 0.5, 32 changes of volume by 0.6 Å³ and up to 3.8, with transition metals' the worst, and 18 bindings with a vacancy by 0.07 eV and up to 0.2, and all three heats at saturation were 0.3 to 0.7 eV too high; no compound was checked; no magnet was checked in this functional."}, "notes": ["One atom of Mn took the place of one of Ni or Pt in a ferromagnetic supercell of 64 atoms that repeats every 10.5 Å, and the atoms were relaxed in the fixed cell. Each of two unlike sites was calculated.", "No site between the atoms was calculated. Each relaxation kept its starting symmetry, so a lower form with less would have been missed. Zero-point motion and the entropy of vibrations are left out.", "The values leave out spin–orbit coupling.", "The remaining notes are on the crystal's structure and ground state.", "r²SCAN can give a metal moments that are too large, or that the real one lacks, and can choose the wrong order."], "caution": "The crystal's structure or ground state is in some doubt; see the notes after the results.", "structure": {"cell": {"a": 2.71, "c": 3.572}, "sites": [["Ni", "1a", 0, 0, 0], ["Pt", "1d", 0.5, 0.5, 0.5]], "relaxed_in": "r²SCAN", "starting_structure": "a calculated one from the Materials Project"}, "values": {"replaces": "Ni", "heat_of_solution_from_its_element_eV": -1.33, "chemical_potential_of_the_replaced_atom_for_that_heat_from_its_element_eV": -0.16, "heat_of_solution_at_saturation_eV": 0.19, "change_of_volume_Å3_per_solute_atom": 3.6, "solute_moment_μB": 3.8}, "ground_state": {"method": "r²SCAN", "program": "dft", "energy_above_hull_meV_per_atom": 0, "magnetic_order": "ferromagnetic"}, "notes_on_the_results": {"notes": ["Its heat of solution on Ni is −1.33 eV, counted from antiferromagnetic δ-Mn (space group Im-3m, lower in r²SCAN than its usual form), so dissolving it gives off heat. That is for the growth of the host that favours the solute most, with a chemical potential, counted from the element at 0 K, of −0.16 eV for Ni, in equilibrium with solid Ni₃Pt₅ from Alexandria. It would be −0.99 eV on Pt, in the growth that favours each. So those differences aren't site preferences. In a growth in which the host is poorest in Ni, the Mn prefers the site of Ni to that of Pt by 0.46 eV. In a growth in which the host is poorest in Pt, the Mn prefers the site of Ni to that of Pt by 0.23 eV. At saturation the heat on Ni is 0.19 eV, with chemical potentials, counted from the elements at 0 K, of −1.41 eV for Mn and −0.05 eV for Ni, in equilibrium with solid MnPt₃ from the Materials Project and solid Ni₃Pt from the Materials Project. The higher that is, the less dissolves.", "Relaxing moves the nearest atoms: 8 Pt by 0.01 Å outwards on average; 4 Ni by under 0.01 Å on average. By the cell's stress and the host's bulk modulus, each atom of Mn would swell the crystal by 3.6 Å³, or 28% of a mean atom's volume. The Mn has a moment of 3.82 μB, along the host's. It changes the crystal's net moment by +2.70 μB.", "The remaining notes are on the crystal's structure and ground state.", "Learned potentials relaxed some other structures of this formula and put them higher, and DFT didn't calculate them, so one may still be lower."]}, "run_times": {"this_property": ["Choice of a supercell: 3 s on 16 vCPUs (Intel Xeon).", "r²SCAN single point, 3 runs (2 atoms, 6,144 k-points, spin-polarised): 10 to 19 s each on 4 vCPUs (AMD EPYC), summing to 46 s.", "r²SCAN single point, 7 runs (64 atoms, spin-polarised): from 79 s (3×3×3 k-mesh) to 11 min (192 k-points) on 16 vCPUs (AMD EPYC), summing to 33 min.", "r²SCAN relaxation in a fixed cell, 4 runs (64 atoms, 3×3×3 k-mesh, spin-polarised): from 80 s (3 steps) to 5.1 min (10 steps) on 16 vCPUs (AMD EPYC), summing to 11 min.", "Together these used 12 vCPU-hours.", "Its runs, timed or not, include those on the perfect crystal, but not any shared ones behind its elements' energies and its competing phases."]}}